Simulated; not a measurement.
{"series": "ZrO2 with 2 Mg on cation sites and 2 anion vacancies, in a cell of 32 formula units, as a (001) film", "what_changes": "the strain", "about": "These values are gathered from the members' own records, and the series may have further members that aren't given here. A pair of members is compared in the methods that have both. The methods disagree on it if two put it in opposite orders, each by more than any stated margin, and it's otherwise too close to tell if one is within that margin. Signs are counted likewise. A percentage is null where the mean size is within the margin. Agreement between methods doesn't show that they're right.", "quantities": [{"quantity": "the monoclinic (P2₁/c) phase's energy over that of the polar phase in the film's named orientation, in meV per formula unit", "methods_and_checks": ["DFT, from structures that the learned potential PET-MAD proposed. Each semilocal functional has its own relaxations, and any other method is a single point on those of r²SCAN+rVV10. A film is a bulk cell, strained from its own composition's stress-free polar phase. This phase takes its lowest orientation on that plane in r²SCAN+rVV10, while the polar one that it's set against isn't turned. The other methods mostly keep that orientation, which needn't be their lowest. The nearest checks against measurements follow, for r²SCAN+rVV10. The tetragonal phase's energy over the monoclinic's at 0 K, against the heats of that change in hot HfO2 and ZrO2: 28% too high on 2 values (mark 30%); the change is 98% off. This missed our marks. Whether the dopants with which one lab found a high remanent polarisation (Y, La, Sr, Ba, Nd, Sm and Er) favour polar over monoclinic HfO2, at 6.25%, more than those with a low one (Al, Ga, In, Mg, Co and Ni): 42 of 42 pairs go the right way. This met our marks. The order within either group wasn't tested. Which way HfO2's phases move with more Y, Sr, Ba, Mg or Ce, against experiment: 5 of 6 go the right way. This met our marks. The wrong one is Mg's."], "members": [{"member": "-2%", "note": "No value, as the polar phase distorted past our own limits for counting it as that phase, or changed its variant."}, {"member": "0%", "note": "The polar phase isn't kept in LDA. Its own record lists a doubt. The cell that is listed as the polar phase is strongly distorted, and lies 27% of the way to the tetragonal phase.", "r²SCAN": -44.3, "PBEsol": -46.8, "HSE06": -56.4}, {"member": "2%", "note": "The polar phase isn't kept in LDA.", "r²SCAN": -82.6, "PBEsol": -83.5, "HSE06": -97.4}]}, {"quantity": "the tetragonal (P4₂/nmc) phase's energy over that of the polar phase in the film's named orientation, in meV per formula unit", "methods_and_checks": ["DFT, from structures that the learned potential PET-MAD proposed. Each semilocal functional has its own relaxations, and any other method is a single point on those of r²SCAN+rVV10. A film is a bulk cell, strained from its own composition's stress-free polar phase. This phase takes its lowest orientation on that plane in r²SCAN+rVV10, while the polar one that it's set against isn't turned. The other methods mostly keep that orientation, which needn't be their lowest. The nearest checks against measurements follow, for r²SCAN+rVV10. The tetragonal phase's energy over the monoclinic's at 0 K, against the heats of that change in hot HfO2 and ZrO2: 28% too high on 2 values (mark 30%); the change is 98% off. This missed our marks. Whether the dopants with which one lab found a high remanent polarisation (Y, La, Sr, Ba, Nd, Sm and Er) favour polar over monoclinic HfO2, at 6.25%, more than those with a low one (Al, Ga, In, Mg, Co and Ni): 42 of 42 pairs go the right way. This met our marks. The order within either group wasn't tested. Which way HfO2's phases move with more Y, Sr, Ba, Mg or Ce, against experiment: 5 of 6 go the right way. This met our marks. The wrong one is Mg's."], "members": [{"member": "-2%", "note": "No value, as the polar phase distorted past our own limits for counting it as that phase, or changed its variant."}, {"member": "0%", "note": "The polar phase isn't kept in LDA. Its own record lists a doubt. The cell that is listed as the polar phase is strongly distorted, and lies 27% of the way to the tetragonal phase.", "r²SCAN": -3.7, "PBEsol": -7.5, "HSE06": -3.5}, {"member": "2%", "note": "The polar phase isn't kept in LDA. Its own record lists a doubt. The cell that is listed as tetragonal is so only on average. It has distorted with the cell's own period, and only 53% of the Hf and Zr that could have eight bonds keep them. An undistorted tetragonal phase would lie higher. In r²SCAN, the tetragonal phase distorted past our own limits for counting it as that phase. In PBEsol, the tetragonal phase distorted past our own limits for counting it as that phase.", "HSE06": 6.2}]}, {"quantity": "the best-oriented polar phase's energy over that of the polar phase in the film's named orientation, in meV per formula unit", "methods_and_checks": ["DFT, from structures that the learned potential PET-MAD proposed. Each semilocal functional has its own relaxations, and any other method is a single point on those of r²SCAN+rVV10. A film is a bulk cell, strained from its own composition's stress-free polar phase. This phase takes its lowest orientation on that plane in r²SCAN+rVV10, while the polar one that it's set against isn't turned. The other methods mostly keep that orientation, which needn't be their lowest. The nearest checks against measurements follow, for r²SCAN+rVV10. The tetragonal phase's energy over the monoclinic's at 0 K, against the heats of that change in hot HfO2 and ZrO2: 28% too high on 2 values (mark 30%); the change is 98% off. This missed our marks. Whether the dopants with which one lab found a high remanent polarisation (Y, La, Sr, Ba, Nd, Sm and Er) favour polar over monoclinic HfO2, at 6.25%, more than those with a low one (Al, Ga, In, Mg, Co and Ni): 42 of 42 pairs go the right way. This met our marks. The order within either group wasn't tested. Which way HfO2's phases move with more Y, Sr, Ba, Mg or Ce, against experiment: 5 of 6 go the right way. This met our marks. The wrong one is Mg's."], "members": [{"member": "-2%", "note": "No value, as the polar phase distorted past our own limits for counting it as that phase, or changed its variant."}, {"member": "0%", "note": "The polar phase isn't kept in LDA. Its own record lists a doubt. The cell that is listed as the polar phase is strongly distorted, and lies 27% of the way to the tetragonal phase. The cell that is listed as the best-oriented polar phase is strongly distorted, and lies 31% of the way to the tetragonal phase.", "r²SCAN+rVV10": -1.9, "r²SCAN": -1.9, "PBEsol": -2.1}, {"member": "2%", "note": "The polar phase isn't kept in LDA.", "r²SCAN": -15.3, "PBEsol": -14.5, "HSE06": -16.5}]}, {"quantity": "the polar phase's gap, in eV", "methods_and_checks": ["DFT, from structures that the learned potential PET-MAD proposed. Each semilocal functional has its own relaxations, and any other method is a single point on those of r²SCAN+rVV10. A film is a bulk cell, strained from its own composition's stress-free polar phase. The gap counts a defect's level. The nearest checks against measurements follow. The HSE06 gap, against a film of Hf0.5Zr0.5O2: 6% too high on 1 value (mark 10%). This met our marks."], "members": [{"member": "-2%", "note": "No value, as the polar phase distorted past our own limits for counting it as that phase, or changed its variant."}, {"member": "0%", "note": "The polar phase isn't kept in LDA. Its own record lists a doubt. The cell that is listed as the polar phase is strongly distorted, and lies 27% of the way to the tetragonal phase.", "r²SCAN+rVV10": 4.29, "r²SCAN": 4.23, "PBEsol": 3.71, "HSE06": 5.39}, {"member": "2%", "note": "The polar phase isn't kept in LDA.", "r²SCAN+rVV10": 4.15, "r²SCAN": 4.24, "PBEsol": 3.7, "HSE06": 5.25}], "agreement": {"margin": 0.03, "all methods": {"on_each_member's_sign": {"agree": 2, "disagree": 0}, "on_each_pair's_order": {"agree": 0, "disagree": 0, "too_close_to_tell": 1}}, "r²SCAN against r²SCAN+rVV10": {"on_each_member's_sign": {"agree": 2, "disagree": 0}, "on_each_pair's_order": {"agree": 0, "disagree": 0, "too_close_to_tell": 1}, "mean_difference": 0.015, "mean_absolute_difference_as_percent_of_the_mean_size": 1.8, "mean_absolute_difference_in_changes_between_members_as_percent_of_their_mean_size": 107.1}, "PBEsol against r²SCAN+rVV10": {"on_each_member's_sign": {"agree": 2, "disagree": 0}, "on_each_pair's_order": {"agree": 0, "disagree": 0, "too_close_to_tell": 1}, "mean_difference": -0.515, "mean_absolute_difference_as_percent_of_the_mean_size": 12.2, "mean_absolute_difference_in_changes_between_members_as_percent_of_their_mean_size": 92.9}, "HSE06 against r²SCAN+rVV10": {"on_each_member's_sign": {"agree": 2, "disagree": 0}, "on_each_pair's_order": {"agree": 1, "disagree": 0}, "mean_difference": 1.1, "mean_absolute_difference_as_percent_of_the_mean_size": 26.1, "mean_absolute_difference_in_changes_between_members_as_percent_of_their_mean_size": 0.0}}}, {"quantity": "the barrier to uniform reversal by the tetragonal structure, in meV per formula unit", "methods_and_checks": ["DFT, from structures that the learned potential PET-MAD proposed. Each semilocal functional has its own relaxations, and any other method is a single point on those of r²SCAN+rVV10. A film is a bulk cell, strained from its own composition's stress-free polar phase. A barrier is its top over the starting state, so it leaves out the larger climb from any lower structure on the way. Barriers have no measured values. The nearest checks against measurements follow, for r²SCAN+rVV10. The steepest slope of a uniform reversal's energy against its polarisation, on the route where it's least, against the coercive fields along c of (111) HfO2 films with Ce, Y or Zr: 7.7 times as large on 5 values (mark 50%). This missed our marks. Films switch by nuclei and moving walls."], "members": [{"member": "-2%", "note": "No value, as the polar phase distorted past our own limits for counting it as that phase, or changed its variant."}, {"member": "0%", "note": "The polar phase isn't kept in LDA. Its own record lists a doubt. The cell that is listed as the polar phase is strongly distorted, and lies 27% of the way to the tetragonal phase. The free path reaches the same state as the route by the tetragonal structure over a lower top whose rows are also in step, so that band's barrier may be only an upper bound. The rest of the free path needn't be uniform, though. In PBEsol the band by the tetragonal structure settled on another way than in r²SCAN+rVV10, so its top (20.0 meV per formula unit) isn't counted as this route's barrier.", "r²SCAN": 19.6, "HSE06": 15.5}, {"member": "2%", "note": "The polar phase isn't kept in LDA.", "r²SCAN+rVV10": 15.2, "r²SCAN": 12.8, "PBEsol": 16.1, "HSE06": 15.9}]}, {"quantity": "the barrier to uniform reversal across the cation planes, in meV per formula unit", "methods_and_checks": ["DFT, from structures that the learned potential PET-MAD proposed. Each semilocal functional has its own relaxations, and any other method is a single point on those of r²SCAN+rVV10. A film is a bulk cell, strained from its own composition's stress-free polar phase. A barrier is its top over the starting state, so it leaves out the larger climb from any lower structure on the way. Barriers have no measured values. The nearest checks against measurements follow, for r²SCAN+rVV10. The steepest slope of a uniform reversal's energy against its polarisation, on the route where it's least, against the coercive fields along c of (111) HfO2 films with Ce, Y or Zr: 7.7 times as large on 5 values (mark 50%). This missed our marks. Films switch by nuclei and moving walls."], "members": [{"member": "-2%", "note": "No value, as the polar phase distorted past our own limits for counting it as that phase, or changed its variant."}, {"member": "0%", "note": "The polar phase isn't kept in LDA. Its own record lists a doubt. The cell that is listed as the polar phase is strongly distorted, and lies 27% of the way to the tetragonal phase. On the route across the cation planes, in r²SCAN+rVV10, r²SCAN and PBEsol, an atom ends on another site than its own, as when it fills a vacancy. That hop is part of the route's energies and of the charge that it moves.", "r²SCAN+rVV10": 137.5, "r²SCAN": 143.5, "PBEsol": 133.7, "HSE06": 160.1}, {"member": "2%", "note": "The polar phase isn't kept in LDA. Its own record lists a doubt. On the route across the cation planes, in r²SCAN+rVV10, r²SCAN and PBEsol, an atom ends on another site than its own, as when it fills a vacancy. That hop is part of the route's energies and of the charge that it moves.", "r²SCAN+rVV10": 159.1, "r²SCAN": 172.0, "PBEsol": 157.4, "HSE06": 192.0}], "agreement": {"margin": 2.0, "all methods": {"on_each_member's_sign": {"agree": 2, "disagree": 0}, "on_each_pair's_order": {"agree": 1, "disagree": 0}}, "r²SCAN against r²SCAN+rVV10": {"on_each_member's_sign": {"agree": 2, "disagree": 0}, "on_each_pair's_order": {"agree": 1, "disagree": 0}, "mean_difference": 9.45, "mean_absolute_difference_as_percent_of_the_mean_size": 6.4, "mean_absolute_difference_in_changes_between_members_as_percent_of_their_mean_size": 31.9}, "PBEsol against r²SCAN+rVV10": {"on_each_member's_sign": {"agree": 2, "disagree": 0}, "on_each_pair's_order": {"agree": 1, "disagree": 0}, "mean_difference": -2.75, "mean_absolute_difference_as_percent_of_the_mean_size": 1.9, "mean_absolute_difference_in_changes_between_members_as_percent_of_their_mean_size": 9.7}, "HSE06 against r²SCAN+rVV10": {"on_each_member's_sign": {"agree": 2, "disagree": 0}, "on_each_pair's_order": {"agree": 1, "disagree": 0}, "mean_difference": 27.8, "mean_absolute_difference_as_percent_of_the_mean_size": 18.7, "mean_absolute_difference_in_changes_between_members_as_percent_of_their_mean_size": 47.7}}}, {"quantity": "the barrier on the lowest free path found, in meV per formula unit", "methods_and_checks": ["DFT, from structures that the learned potential PET-MAD proposed. Each semilocal functional has its own relaxations, and any other method is a single point on those of r²SCAN+rVV10. A film is a bulk cell, strained from its own composition's stress-free polar phase. A barrier is its top over the starting state, so it leaves out the larger climb from any lower structure on the way. On a free path the rows of atoms needn't reverse in step, so its barrier depends on the cell's size. The main method is r²SCAN+rVV10. The other methods have only the saddle that is highest in the main one. Barriers have no measured values. The nearest checks against measurements follow, for r²SCAN+rVV10. The steepest slope of a uniform reversal's energy against its polarisation, on the route where it's least, against the coercive fields along c of (111) HfO2 films with Ce, Y or Zr: 7.7 times as large on 5 values (mark 50%). This missed our marks. Films switch by nuclei and moving walls."], "members": [{"member": "-2%", "note": "No value, as the polar phase distorted past our own limits for counting it as that phase, or changed its variant."}, {"member": "0%", "note": "The polar phase isn't kept in LDA. Its rows are in step at its top. Its own record lists a doubt. The cell that is listed as the polar phase is strongly distorted, and lies 27% of the way to the tetragonal phase.", "r²SCAN+rVV10": 12.3, "r²SCAN": 13.1, "PBEsol": 12.2, "HSE06": 12.7}, {"member": "2%", "note": "The polar phase isn't kept in LDA. Its own record lists a doubt. In r²SCAN and PBEsol no saddle was found near the free path's top, so it has no value there.", "r²SCAN+rVV10": 10.9, "HSE06": 11.3}], "agreement": {"margin": 2.0, "all methods": {"on_each_member's_sign": {"agree": 2, "disagree": 0}, "on_each_pair's_order": {"agree": 0, "disagree": 0, "too_close_to_tell": 1}}, "HSE06 against r²SCAN+rVV10": {"on_each_member's_sign": {"agree": 2, "disagree": 0}, "on_each_pair's_order": {"agree": 0, "disagree": 0, "too_close_to_tell": 1}, "mean_difference": 0.4, "mean_absolute_difference_as_percent_of_the_mean_size": 3.4, "mean_absolute_difference_in_changes_between_members_as_percent_of_their_mean_size": null}}}, {"quantity": "the polarisation that reverses by the tetragonal structure, in μC/cm²", "methods_and_checks": ["DFT, from structures that the learned potential PET-MAD proposed. Each semilocal functional has its own relaxations, and any other method is a single point on those of r²SCAN+rVV10. A film is a bulk cell, strained from its own composition's stress-free polar phase. The nearest checks against measurements follow, for r²SCAN+rVV10. The polarisation by the tetragonal route, against spontaneous ones inferred from Y-doped HfO2 films: 12% off on 3 values (mark 20%). This met our marks. That polarisation, against √3 times the remanent one of (111) HfO2 films with Ce, Y or Zr: 2.1 times as large on 5 values (mark 20%); the changes are 46% off; 2 of 2 go the right way. This missed our marks. A remanent value counts only the part of a film that is polar and switches."], "members": [{"member": "-2%", "note": "No value, as the polar phase distorted past our own limits for counting it as that phase, or changed its variant."}, {"member": "0%", "note": "The polar phase isn't kept in LDA. Its own record lists a doubt. The cell that is listed as the polar phase is strongly distorted, and lies 27% of the way to the tetragonal phase.", "r²SCAN+rVV10": 41.3, "r²SCAN": 42.2, "PBEsol": 44.5}, {"member": "2%", "note": "The polar phase isn't kept in LDA.", "r²SCAN+rVV10": 37.9, "r²SCAN": 34.9, "PBEsol": 39.1}], "agreement": {"margin": 0.3, "all methods": {"on_each_member's_sign": {"agree": 2, "disagree": 0}, "on_each_pair's_order": {"agree": 1, "disagree": 0}}, "r²SCAN against r²SCAN+rVV10": {"on_each_member's_sign": {"agree": 2, "disagree": 0}, "on_each_pair's_order": {"agree": 1, "disagree": 0}, "mean_difference": -1.05, "mean_absolute_difference_as_percent_of_the_mean_size": 4.9, "mean_absolute_difference_in_changes_between_members_as_percent_of_their_mean_size": 114.7}, "PBEsol against r²SCAN+rVV10": {"on_each_member's_sign": {"agree": 2, "disagree": 0}, "on_each_pair's_order": {"agree": 1, "disagree": 0}, "mean_difference": 2.2, "mean_absolute_difference_as_percent_of_the_mean_size": 5.6, "mean_absolute_difference_in_changes_between_members_as_percent_of_their_mean_size": 58.8}}}, {"quantity": "the polarisation that reverses across the cation planes, in μC/cm²", "methods_and_checks": ["DFT, from structures that the learned potential PET-MAD proposed. Each semilocal functional has its own relaxations, and any other method is a single point on those of r²SCAN+rVV10. A film is a bulk cell, strained from its own composition's stress-free polar phase. The nearest checks against measurements follow, for r²SCAN+rVV10. The polarisation by the tetragonal route, against spontaneous ones inferred from Y-doped HfO2 films: 12% off on 3 values (mark 20%). This met our marks. That polarisation, against √3 times the remanent one of (111) HfO2 films with Ce, Y or Zr: 2.1 times as large on 5 values (mark 20%); the changes are 46% off; 2 of 2 go the right way. This missed our marks. A remanent value counts only the part of a film that is polar and switches."], "members": [{"member": "-2%", "note": "No value, as the polar phase distorted past our own limits for counting it as that phase, or changed its variant."}, {"member": "0%", "note": "The polar phase isn't kept in LDA. Its own record lists a doubt. The cell that is listed as the polar phase is strongly distorted, and lies 27% of the way to the tetragonal phase. On the route across the cation planes, in r²SCAN+rVV10, r²SCAN and PBEsol, an atom ends on another site than its own, as when it fills a vacancy. That hop is part of the route's energies and of the charge that it moves.", "r²SCAN+rVV10": 74.3, "r²SCAN": 72.8, "PBEsol": 71.7}, {"member": "2%", "note": "The polar phase isn't kept in LDA. Its own record lists a doubt. On the route across the cation planes, in r²SCAN+rVV10, r²SCAN and PBEsol, an atom ends on another site than its own, as when it fills a vacancy. That hop is part of the route's energies and of the charge that it moves.", "r²SCAN+rVV10": 73.3, "r²SCAN": 75.9, "PBEsol": 72.6}], "agreement": {"margin": 0.3, "all methods": {"on_each_member's_sign": {"agree": 2, "disagree": 0}, "on_each_pair's_order": {"agree": 0, "disagree": 1}}, "r²SCAN against r²SCAN+rVV10": {"on_each_member's_sign": {"agree": 2, "disagree": 0}, "on_each_pair's_order": {"agree": 0, "disagree": 1}, "mean_difference": 0.55, "mean_absolute_difference_as_percent_of_the_mean_size": 2.8, "mean_absolute_difference_in_changes_between_members_as_percent_of_their_mean_size": 410.0}, "PBEsol against r²SCAN+rVV10": {"on_each_member's_sign": {"agree": 2, "disagree": 0}, "on_each_pair's_order": {"agree": 0, "disagree": 1}, "mean_difference": -1.65, "mean_absolute_difference_as_percent_of_the_mean_size": 2.2, "mean_absolute_difference_in_changes_between_members_as_percent_of_their_mean_size": 190.0}}}]}